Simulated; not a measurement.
{"fragment": "Al(CH3)2", "formula": "AlC2H6", "covered_by": "Ru*, 24 in the cell, or 22.3 a nm²", "face": "RuAl(100)", "about": "Part of a network of reactions for the thermal atomic layer deposition of RuAl on itself. The slab was cut from the crystal at rev-vdW-DF2's lattice (a = 2.993 Å), and is 8.8 Å thick, with its lowest 57% of atoms held and Al outermost. In rev-vdW-DF2 it had the lowest surface energy of 8 endings of 5 low-index faces that aren't polar, each in its smallest cell, at chemical potentials midway between those of the film's equilibria with its two neighbouring solids. In rev-vdW-DF2's tests of this slab with Cl, CO and an adatom, a finer k-mesh than the energies' moved an energy of adsorption by up to 0.02 eV (0.9%), a wider cell (where the site was the same) by 0.02 eV (0.9%), and more held layers by 0.02 eV (1.2%), where the percentages are of those energies' mean size.", "method": "Plane-wave PAW DFT in our DFT code. rev-vdW-DF2 made the structures and vibrations, from starts that learned potentials proposed, and r²SCAN+rVV10, optB88-vdW and RPBE are single points on those structures. optB88-vdW is close kin to rev-vdW-DF2, so their agreement shows little. RPBE has no dispersion, so it binds large fragments too weakly, to the slab and to each other. A star marks what is adsorbed. Energies are electronic, with no zero-point energy unless they say so. PET-MAD ran with D3 dispersion. The slab is Al48Ru36, with its lowest 48 atoms held, in a cell of 1.07 nm² by 30 Å, with a dipole correction. Its k-mesh is 2×2 shifted for structures and 3×3 for energies, which are extrapolated from a Gaussian smearing of 0.2 eV. Each energy had a search for lower electronic states. rev-vdW-DF2's also tested for a magnet, and the other methods have spin only where it found one. In a bond or a structure the slab's atoms are marked (s) and the layer's (l), and z is from the slab's highest atom under the layer alone. Atoms count as bonded within 1.22 times the sum of their covalent radii plus 0.1 Å, and hollows of different stacking aren't told apart. Wavenumbers are with the slab held still, so by the reduced mass the stretch of a bond to one of its atoms is too low, by up to about half where that atom is much the lighter. The layer is held still too, so the stretch of a heavy atom's bond to one of its light atoms can be several times too low. The layer serves as the surface. Its atoms stay near their places in the lowest arrangement found in which all touch the slab, and none of the slab's moves by over about 1.8 Å. Each energy is taken against that layer alone. Whatever the equation names is added to the whole layer. Whether such a layer would form, or last at a process's temperature, isn't tested here.", "the_layer_alone_in_rev-vdW-DF2": {"copies_by_their_bonds": {"Ru to 4 Al and 1 Ru": 12, "Ru to 1 Al": 12}, "contacts_of_bonding_length_between_copies": {"Ru–Ru": 96}}, "known_errors": ["Against 9 binding energies of H, O and small molecules on Ru, Rh and Ir, derived from measurements, the mean absolute error was 0.33 eV (29% of the mean size) in rev-vdW-DF2, 0.49 (43%) in r²SCAN+rVV10, 0.33 (29%) in optB88-vdW and 0.29 (25%) in RPBE. In rev-vdW-DF2, all of them were too strong. RPBE's error is mostly that of NH₃ and two alkanes, which it binds too weakly or not at all. In rev-vdW-DF2, 7 differences between them of over 0.2 eV (0.61 on average) were 25% off, and 100% had the right sign. So rev-vdW-DF2 missed our pass mark (0.2 eV and 25%, with differences under 50% off and 85% right in sign). Trends between faces are barely tested. No measured case had a halogen, a precursor or a large ligand, or was on Mo or a compound.", "In all 26 whole reactions that were checked against tabulated enthalpies (of metal halides, carbonyls and RuO₄), all four methods put the way from the gaseous precursor to the film too far uphill, by a mean 1.6 to 1.9 eV a molecule (47% to 57% of the mean size). Their spread doesn't show this error, and how it's shared among the steps is unknown.", "That check is of clean faces. Among spectators only two values were checked, water's binding among O on Ru and CO's barrier to burning among O on Rh (with 0.44 of a layer, against the measured 0.5), and the mean absolute error was 0.18 eV (20% of the mean size) in rev-vdW-DF2, 0.33 (37%) in r²SCAN+rVV10, 0.18 (21%) in optB88-vdW and 0.27 (30%) in RPBE. These are too few for a pass.", "A lower arrangement may exist. A fragment that is no step's reactant has seldom had such a start.", "Of 161 random states and tops on covered faces, a search twice as long from another seed found one lower by over 0.1 eV for 29 (18%), by 1.12 eV at most, and only a higher one for 25. It found one for 1 of the 2 that had none.", "In 14 random cases with no spin in the narrower cells, VASP's r²SCAN+rVV10 gave the saddles' heights over their two ends within 0.008 eV of this program's on average (1.0% of their mean size), and 0.04 eV at worst."], "search": "The learned potential PET-MAD relaxed 112 starts, and then 64 changes to the lowest. Another learned potential relaxed the lowest again, with more starts. DFT relaxed 5 of the proposed structures.", "reaction": "Al(solid) + 2 CH4(g) → Al(CH3)2* + H2(g)", "its_energy_eV": {"covered": {"rev-vdW-DF2": -1.85, "r²SCAN+rVV10": -1.87, "optB88-vdW": -1.85, "RPBE": -0.62, "range": "1.25 eV, 81% of their mean size (0.02 eV without RPBE)", "signs": "agree"}, "clean": {"rev-vdW-DF2": 0.85, "r²SCAN+rVV10": 0.88, "optB88-vdW": 0.69, "RPBE": 1.46}}, "rise_from_the_clean_face_eV": {"rev-vdW-DF2": -2.7, "r²SCAN+rVV10": -2.75, "optB88-vdW": -2.54, "RPBE": -2.08, "range": "0.67 eV, 27% of their mean size (0.21 eV without RPBE)", "signs": "agree"}, "in_rev-vdW-DF2": {"bonded": "Al to 5 Ru; C to 1 Ru (×2)", "bonded_on_the_clean_face": "Al to 4 Al and 1 Ru; C to 1 Al", "bonds_to_the_slab_Å": {"Al1–Ru(l)": [2.52, 2.52, 2.53, 2.53, 2.97], "C2–Ru(l)": [2.17], "C6–Ru(l)": [2.17]}, "own_bonds_Å": {"Al1–C2": 2.35, "C2–H3": 1.12, "C2–H4": 1.1, "C2–H5": 1.1, "Al1–C6": 2.35, "C6–H7": 1.12, "C6–H8": 1.1, "C6–H9": 1.1}, "bader_charge_e": 0.8, "bader_charges_e": {"Al1": 1.64, "C2": -0.39, "H3": -0.09, "H4": 0.04, "H5": 0.03, "C6": -0.39, "H7": -0.09, "H8": 0.03, "H9": 0.04}, "work_function_eV": {"the_layer_alone": 5.1, "with_it": 4.47}, "moment_of_the_cell_μB": {"the_layer_alone": 11.41, "with_it": 0.0}, "wavenumbers_cm-1": "119 133 143 192 204 237 241 277 307 425 428 614 641 650 657 1198 1211 1329 1346 1385 1406 2695 2721 2940 2942 3012 3014", "sum_of_the_atoms_moments_without_their_signs_μB": {"about": "Some moments are opposed, so a change in the cell's moment may be one of their order.", "the_layer_alone": 11.9, "with_it": 7.7}, "structure_Å": "Al1 0.00 0.00 4.55; C2 -0.35 2.17 5.37; H3 -0.06 1.38 6.12; H4 0.39 2.96 5.55; H5 -1.36 2.50 5.67; C6 -2.14 -0.51 5.36; H7 -1.31 -0.49 6.12; H8 -2.83 0.30 5.67; H9 -2.59 -1.50 5.55; Ru(l) -0.03 0.02 1.58; Ru(l) -2.08 -0.43 3.20; Ru(l) 2.04 0.40 3.10; Ru(l) 0.41 -2.03 3.10; Ru(l) -0.41 2.09 3.20"}, "doubts": ["Some of these results are doubtful; see the notes after them."], "notes_on_the_results": {"doubts": ["Al(CH3)2* had the program's warning on its electronic state: changed order.", "In rev-vdW-DF2 2 of 5 starts of Al(CH3)2* didn't stay as they were. The lowest of those became Al(CH3)* + CH3*, 0.46 eV below the given state, which may be short-lived.", "The layer itself may not last. In rev-vdW-DF2 a structure of it in which a copy rose out of contact with the slab lay 0.42 eV lower, and was set aside.", "The layer alone has a moment in r²SCAN+rVV10 that differs from rev-vdW-DF2's by over 2 μB, so that energy may include the slab's own magnetism."]}, "run_times": ["a search for a fragment's layers with the learned potential PET-MAD (109 atoms): 1,472 s on 16 vCPUs (AMD EPYC).", "anneals by molecular dynamics, and relaxations with a learned potential, and not DFT (108 atoms): 94 s on one shared H100.", "relaxations with a learned potential, and not DFT, 2 runs (108 to 117 atoms): 1 to 26 s each on one shared H100.", "rev-vdW-DF2 relaxation of a slab in our DFT code, 8 runs (108 to 117 atoms): 149 to 2,297 s each on 16 vCPUs (AMD EPYC, Intel Xeon).", "rev-vdW-DF2 single point on a slab in our DFT code, with a search for lower electronic states, 3 runs (108 to 117 atoms): 185 to 625 s each on 32 vCPUs (AMD EPYC).", "a search for a fragment's poses with the learned potential PET-MAD (117 atoms): 606 s on 16 vCPUs (AMD EPYC).", "r²SCAN+rVV10 single point on a slab in our DFT code, with a search for lower electronic states, 2 runs (108 to 117 atoms): 306 to 2,263 s each on 32 vCPUs (Intel Xeon).", "optB88-vdW single point on a slab in our DFT code, with a search for lower electronic states, 2 runs (108 to 117 atoms): 135 to 161 s each on 32 vCPUs (AMD EPYC).", "RPBE single point on a slab in our DFT code, with a search for lower electronic states, 2 runs (108 to 117 atoms): 151 to 267 s each on 32 vCPUs (AMD EPYC).", "rev-vdW-DF2 single point on a slab in our DFT code, with a search for lower electronic states (108 atoms): 555 s on 16 vCPUs (Intel Xeon).", "rev-vdW-DF2 force constants of an adsorbate by finite differences in our DFT code, 2 runs (117 atoms): 848 to 1,036 s each on 16 vCPUs (AMD EPYC)."]}